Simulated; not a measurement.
{"material": "amorphous Ge₃₃Se₆₁Te₆", "family": "infrared chalcogenide glasses", "design": {"base": "Se", "second": "Te", "second_percent": 6, "third": "Ge", "third_percent": 33, "fourth": null, "fourth_percent": 0}, "nominal_atomic_percent": {"Ge": 33.0, "Se": 61.0, "Te": 6.0}, "method": "One cell of this glass, which learned potentials quenched from the melt and DFT then relaxed. One cell's values scatter about the glass's. The melts were cooled under a load, which was chosen to bring six trial glasses near their measured densities. So fast a quench leaves more disorder than a real glass has, and the composition may really crystallise or unmix. VASP then calculated the cells in r²SCAN+rVV10 at one k-point, without spin. A cell counts as relaxed if no force is over 0.15 eV/Å. A learned potential proposes how the ions follow a strain or a field, and directions in which it slides are pinned. That can leave one cell's modulus a fifth too high. The moduli are Voigt's averages, an upper bound. Neighbours are counted within 0.4 Å of the sum of their covalent radii but not across four-membered rings, and their means are over the atoms. The mean bond length averages each kind of bond's median. The formation energy is from the elements' crystals and molecules, whose runs had their own cutoff and k-meshes, with no correction. The electrons' responses are plain r²SCAN's. The spectrum is of independent electrons on a finer mesh, with the empty bands raised by HSE06's shift. Tauc's line is fitted where α is 100,000 to 400,000 per cm. The index is at 1550 nm, from that spectrum alone. The index leaves out the defects' absorption, below the Tauc gap or under 0.25 eV in r²SCAN. A nearly gapless cell's index can be a fifth from the others'.", "check_against_measurements": {"summary": "Against measurements on chalcogenide films and glasses, this method's mean error, and its root-mean-square error in a change, were: density 3% low and 4% (32 cases, and 1 with no value); Young's modulus 14% low and 20% (32 cases); index 7% high and 11% (18 cases); dielectric constant κ 4% high and 24% (8 cases, and 2 with no value); Tauc gap 22% low and 29% (27 cases). Over amorphous materials of all sorts, they were 1% high and 2% for 50 bond lengths, and 1% high and 13% for 53 coordination numbers. Between like materials the Tauc gap did no better than predicting no change. There were too few cases to judge dielectric constant κ. No formation energy or thermal conductivity was compared.", "properties": {"density": {"bar": "met", "least_change_taken_as_resolved": "10%"}, "Young's modulus": {"bar": "missed, with an error in a change of 20%, against a bar of 13% and 44% for predicting no change", "least_change_taken_as_resolved": "22%"}, "refractive index": {"bar": "missed, with an error in a change of 11%, against a bar of 3.5% and 22% for predicting no change", "least_change_taken_as_resolved": "13%"}, "mean bond length": {"bar": "missed, with an error in a change of 2.7% among films, against a bar of 2% and 22% for predicting no change", "least_change_taken_as_resolved": "4%"}, "mean coordination number": {"bar": "missed, with an error in a change of 13% (15% among films), against a bar of 10% and 69% for predicting no change", "least_change_taken_as_resolved": "17%"}}, "failed": {"Tauc gap, between like materials": "an error in a change of 29%, against a bar of 9% and 24% for predicting no change"}}, "atoms_in_the_cell": {"Ge": 33, "Se": 61, "Te": 6}, "density_g_per_cm3": 4.198, "youngs_modulus_gpa": 13.86, "mean_coordination": 2.64, "mean_bond_length_angstrom": 2.398, "formation_energy_ev_per_atom": -0.183, "static_dielectric_constant": 9.56, "refractive_index": 2.564, "tauc_gap_ev": 1.05, "bulk_modulus_gpa": 12.455, "shear_modulus_gpa": 5.272, "electronic_dielectric_constant": 6.433, "hse06_gap_between_levels_at_gamma_ev": 1.411, "failures": [], "structure_from_the_learned_potential": {"cubic_cell_side_angstrom": 14.643, "positions_angstrom": {"Ge": [[6.818, 9.69, 8.234], [12.74, 10.469, 8.451], [9.568, 5.356, 11.248], [2.387, 3.875, 4.718], [6.342, 9.146, 0.694], [9.978, 8.096, 9.059], [14.008, 3.205, 7.087], [5.12, 4.778, 5.94], [0.845, 9.454, 11.105], [5.494, 5.801, 2.525], [6.595, 12.251, 6.332], [10.877, 5.232, 3.392], [2.261, 6.739, 11.399], [1.824, 3.571, 12.814], [0.324, 12.586, 8.254], [11.425, 1.705, 2.099], [9.317, 11.138, 0.637], [13.206, 8.201, 3.985], [12.495, 9.837, 1.541], [3.288, 13.589, 1.908], [9.701, 2.582, 13.842], [8.456, 6.229, 0.505], [2.388, 8.344, 4.452], [3.718, 0.498, 13.372], [12.291, 13.178, 0.597], [3.103, 11.999, 5.363], [11.658, 2.46, 5.332], [5.988, 12.505, 14.182], [10.168, 1.867, 10.997], [13.362, 12.202, 11.628], [3.015, 2.56, 1.431], [7.008, 6.044, 8.83], [0.902, 4.293, 9.408]], "Se": [[0.235, 8.901, 5.485], [3.029, 5.957, 6.002], [5.677, 13.392, 1.73], [7.777, 10.259, 2.221], [13.822, 7.878, 1.704], [2.209, 13.632, 14.439], [10.388, 12.779, 1.973], [8.499, 9.718, 9.908], [7.041, 0.846, 9.105], [4.856, 10.437, 14.023], [7.25, 5.751, 11.17], [10.962, 7.266, 11.056], [6.148, 4.033, 7.96], [10.908, 9.582, 14.439], [6.772, 4.627, 0.911], [14.501, 3.946, 11.531], [2.823, 1.763, 11.595], [4.675, 7.929, 1.84], [9.614, 7.016, 2.415], [11.732, 2.122, 12.797], [2.977, 5.371, 9.617], [1.328, 2.359, 8.097], [14.576, 7.278, 11.261], [2.978, 5.599, 13.338], [10.62, 14.542, 9.815], [2.581, 0.915, 3.089], [0.98, 2.86, 0.266], [9.01, 6.49, 7.628], [4.865, 2.076, 0.1], [10.37, 3.801, 9.645], [11.624, 9.961, 3.727], [13.233, 0.664, 1.007], [11.243, 0.496, 4.131], [3.134, 8.941, 11.33], [9.204, 1.655, 1.266], [0.221, 10.873, 12.867], [12.067, 1.898, 7.575], [4.502, 2.687, 5.163], [13.872, 3.181, 4.742], [11.656, 13.187, 12.943], [12.209, 3.959, 1.862], [0.548, 10.133, 8.738], [9.724, 3.829, 4.91], [3.24, 4.805, 2.39], [4.985, 13.432, 5.066], [2.12, 13.502, 7.054], [8.258, 12.264, 13.489], [5.347, 13.831, 12.302], [12.98, 12.305, 6.997], [10.09, 5.062, 13.717], [2.133, 11.89, 3.18], [6.689, 5.938, 4.579], [3.501, 9.84, 6.176], [14.615, 13.775, 10.287], [12.159, 6.353, 5.023], [8.128, 1.938, 12.243], [11.609, 8.725, 7.417], [11.752, 10.847, 10.523], [13.977, 11.679, 1.22], [7.656, 7.968, 13.758], [13.935, 5.364, 8.065]], "Te": [[5.543, 11.9, 8.726], [7.869, 1.372, 6.646], [7.587, 9.917, 5.768], [5.146, 7.76, 8.489], [8.778, 13.546, 6.023], [8.27, 13.409, 9.734]]}}, "structure_relaxed_by_dft": {"cubic_cell_side_angstrom": 14.669, "positions_angstrom": {"Ge": [[6.85, 9.709, 8.174], [12.747, 10.386, 8.545], [9.641, 5.323, 11.325], [2.37, 4.09, 4.554], [6.303, 9.192, 0.713], [9.985, 8.032, 9.096], [14.379, 3.161, 7.002], [5.213, 4.921, 5.8], [0.848, 9.412, 11.202], [5.279, 5.732, 2.701], [6.627, 12.367, 6.31], [10.668, 5.21, 3.438], [2.238, 6.677, 11.535], [1.768, 3.443, 12.728], [0.326, 12.534, 8.33], [11.267, 1.667, 2.256], [9.332, 11.195, 0.699], [13.203, 8.118, 3.964], [12.523, 9.846, 1.538], [3.272, 13.612, 1.916], [9.799, 2.571, 13.877], [8.389, 6.233, 0.534], [2.372, 8.377, 4.339], [3.754, 0.59, 13.473], [12.302, 13.201, 0.686], [3.083, 11.939, 5.334], [11.848, 2.83, 5.21], [6.072, 12.666, 14.294], [10.453, 1.895, 11.025], [13.376, 12.182, 11.73], [2.356, 2.472, 1.417], [7.006, 5.987, 8.824], [1.083, 4.303, 9.367]], "Se": [[0.219, 8.83, 5.449], [3.001, 6.024, 5.883], [5.678, 13.567, 1.813], [7.764, 10.322, 2.232], [13.879, 7.903, 1.675], [2.331, 13.551, 14.396], [10.438, 12.758, 2.1], [8.536, 9.728, 9.846], [7.189, 0.91, 9.057], [4.936, 10.615, 14.037], [7.294, 5.602, 11.147], [10.913, 7.318, 11.163], [5.947, 4.069, 7.919], [10.914, 9.651, 14.467], [6.817, 4.652, 1.065], [14.545, 3.925, 11.376], [2.99, 1.751, 11.557], [4.689, 8.004, 1.869], [9.682, 7.086, 2.339], [11.905, 2.147, 12.936], [3.133, 5.394, 9.754], [1.598, 2.321, 8.19], [14.587, 7.229, 11.26], [2.831, 5.464, 13.472], [10.874, 0.005, 9.698], [2.193, 0.759, 3.076], [0.615, 2.375, 14.469], [9.013, 6.449, 7.635], [4.454, 2.269, 0.338], [10.689, 3.878, 9.746], [11.665, 9.938, 3.736], [13.169, 0.621, 1.283], [11.237, 0.623, 4.359], [3.121, 8.886, 11.572], [9.147, 1.535, 1.192], [0.19, 10.817, 12.974], [12.408, 1.974, 7.473], [4.411, 2.871, 4.858], [0.093, 3.32, 4.664], [11.724, 13.278, 13.026], [12.053, 3.899, 1.946], [0.537, 10.078, 8.809], [9.53, 3.827, 4.959], [2.082, 4.669, 2.239], [4.871, 13.485, 5.138], [2.11, 13.417, 7.094], [8.348, 12.433, 13.607], [5.563, 14.134, 12.482], [12.985, 12.233, 7.1], [10.125, 5.056, 13.755], [2.234, 11.771, 3.108], [6.799, 6.189, 4.684], [3.451, 9.786, 6.162], [0.017, 13.706, 10.387], [12.194, 6.241, 4.972], [8.353, 1.878, 12.154], [11.704, 8.592, 7.504], [11.773, 10.817, 10.627], [14.012, 11.695, 1.242], [7.645, 8.009, 13.805], [14.263, 5.381, 7.913]], "Te": [[5.666, 11.947, 8.732], [7.644, 1.476, 6.484], [7.532, 9.987, 5.704], [5.182, 7.78, 8.56], [8.715, 13.764, 5.737], [8.52, 13.562, 9.643]]}}, "run_times": ["melt and quench on a learned NEP in LAMMPS, and an anneal on PET-MAD-S 1.6, 6 runs (100 atoms): 751 to 800 s each on 4 vCPUs (Intel Xeon).", "r²SCAN+rVV10 relaxation in VASP, 6 runs (100 atoms): 606 to 2,654 s each on 16 vCPUs (AMD EPYC).", "r²SCAN response to a field in VASP, 4 runs (100 atoms): 1,978 to 3,000 s each on 16 vCPUs (AMD EPYC).", "r²SCAN+rVV10 force constants in VASP, 4 runs (100 atoms): 586 to 757 s each on 16 vCPUs (AMD EPYC, Intel Xeon).", "r²SCAN+rVV10 elastic constants in VASP, 5 runs (100 atoms): 675 to 1,678 s each on 16 vCPUs (AMD EPYC, Intel Xeon).", "HSE06 levels in VASP, 4 runs (100 atoms): 151 to 263 s each on 16 vCPUs (AMD EPYC, Intel Xeon).", "r²SCAN optical spectrum in VASP, 4 runs (100 atoms): 416 to 832 s each on 16 vCPUs (AMD EPYC).", "r²SCAN+rVV10 elastic constants in VASP, with no result: 1,046 s on 16 vCPUs (Intel Xeon)."]}